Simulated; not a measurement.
{"formula": "La2SiP4", "space_group": "P2_1/m", "property": "orbital make-up of the electronic states", "method": {"name": "r²SCAN, with Löwdin's projections of the states", "program": "our DFT code", "known_error": "In our tests on 61 crystals, our DFT code and VASP agreed within 0.05 eV on a centre and 1 point on a share nine times in ten, but another choice of orbitals often changes a share by 10 to 60% of itself, and typically moves a centre by 0.1 eV, or by 0.3 for an early metal's d and 0.7 for a metal's p."}, "notes": ["Our DFT code projects the states on free atoms' orbitals, made orthogonal by Löwdin's method, and our own script averages over energy, so counts and shares are approximate.", "A shell's centre is the mean energy of the middle 80% of its filled states, over all its element's atoms, and its marks are the means around their 10% and 90% points. Its count includes its share of the bonds, so a formally empty shell has one too.", "Energies are from the Fermi level, and states are counted down to −12 eV, or −17 for La 5d, Si 3p and P 3p. A shell may have gaps between its marks, so its centre is a mean and needn't be a level. Weight in a distant band can pull a mark far out, and the centre too.", "Densities of states are of both spins, and are converged to about 5%, except beside narrow peaks and in dips. Those at the Fermi level are averaged over about 0.1 eV, so beside a steep edge they take in its tail.", "The rest of the states lies in shells that aren't named, such as most elements' outer s, or in no orbital, as between the atoms. Most metals' empty p shells aren't projected on, so their neighbours' counts and shares take in part of that weight.", "The d shell of La is wide enough to take in part of the neighbours' states, so its weight in the filled states and at the Fermi level can be too high.", "The f shell of La is empty in the free atom, so its count is mixed in from other states, and its weight in the filled states and at the Fermi level depends much on the projection."], "values": {"filled_shells": {"La 5d": {"electrons_per_atom": 1.9, "centre_eV": null, "lower_mark_eV": null, "upper_mark_eV": -0.8}, "La 4f": {"electrons_per_atom": 0.2, "centre_eV": -1.46, "lower_mark_eV": -5.3, "upper_mark_eV": -0.4}, "Si 3p": {"electrons_per_atom": 2.4, "centre_eV": null, "lower_mark_eV": null, "upper_mark_eV": -2.3}, "P 3p": {"electrons_per_atom": 3.7, "centre_eV": -2.37, "lower_mark_eV": -6.3, "upper_mark_eV": -0.6}}, "states_at_the_fermi_level_per_eV_per_atom": 0.16, "mean_states_per_eV_per_atom_in_ranges_from_the_fermi_level": {"−1.5 to 0 eV": 0.65, "−0.3 to 0 eV": 0.24, "0 to 0.3 eV": 0.19, "0 to 1.5 eV": 0.13}, "shares_at_the_fermi_level_percent": {"P 3p": 69, "La 5d": 14, "La 4f": 6, "Si 3p": 2, "the rest": 10}, "states_at_the_fermi_level_per_eV_per_atom_of_its_element": {"La 5d": 0.074, "La 4f": 0.03, "Si 3p": 0.02, "P 3p": 0.19}}, "structure": {"cell": {"a": 7.072, "b": 5.505, "c": 8.675, "beta": 107.46}, "sites": [["La", "2e", 0.2248, 0.25, 0.4378], ["La", "2e", 0.2633, 0.25, 0.937], ["Si", "2e", 0.7623, 0.25, 0.8079], ["P", "2e", 0.9197, 0.25, 0.0705], ["P", "2e", 0.9345, 0.25, 0.6316], ["P", "4f", 0.5027, 0.5211, 0.7384]], "relaxed_in": "r²SCAN", "starting_structure": "a calculated one from the Alexandria database"}, "ground_state": {"method": "r²SCAN", "program": "our DFT code", "energy_above_hull_meV_per_atom": 96, "magnetic_order": "none"}, "notes_on_the_results": {"notes": ["Part of La 5d lies far down, among the s bands, which pull its lower mark down to −9.9 eV, and can pull its centre too, which comes out at −3.10 eV, so neither is given as a value.", "Part of Si 3p lies far down, among the s bands, which pull its lower mark down to −10.7 eV, and can pull its centre too, which comes out at −5.73 eV, so neither is given as a value.", "Within 1.5 eV of the Fermi level the density of states, per eV and atom and averaged over about 0.1 eV, is highest (0.89) at −1.25 eV. Within 1.5 eV of the Fermi level it is lowest (0.060) at +0.65 eV."]}, "run_times": {"this_property": ["Our DFT code, r²SCAN single point with density of states (14 atoms, 210 k-points, 960-point k-mesh for the density of states): 98 s on 16 vCPUs (Intel Xeon)."]}}